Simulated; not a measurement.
{"formula": "KLiPaS3", "space_group": "Cmcm", "property": "magnetic ground state among collinear orders", "method": {"name": "r²SCAN", "program": "dft", "known_error": "On compounds of Ce, Yb and the actinides in our tests, it told rightly whether a magnet has a net moment or is an antiferromagnet in 29 of 41, and gave moments to 30 of 43 that have no magnetic order. Its competing phases and elements may have used any of our builds. Put on one zero, their energies agreed within 0.13 meV per atom in nine of ten, but about one magnetic run in fifty ended in another state."}, "notes": ["The moments are spins alone, and a site's is that within a sphere whose radius is about 0.4 of its atom's shortest bond.", "The values with spin–orbit coupling rest on a further run, with no atom moved and the spins started along c. All the others leave it out.", "Few compounds of Pa have been made, so a missing competing phase is likelier than usual.", "A partly filled 5f shell has several states in r²SCAN, and a calculation can end in one that is up to 0.1 eV per atom above the lowest, with another gap and another ranking of the magnetic orders.", "The moments on protactinium are the spins alone, without the orbital moment, which opposes the spin and is usually as large or larger. The real moments on protactinium, and their order, may be quite different, or they may vanish.", "r²SCAN puts the filled 5f levels of protactinium too high and the empty ones too low, so the real gap may be much wider than r²SCAN's.", "With spin–orbit coupling a gap in r²SCAN is usually too narrow, so it needn't be nearer the real one than the gap without."], "caution": "Some of these results are doubtful; see the notes after them.", "structure": {"cell": {"a": 4.131, "b": 13.732, "c": 10.638}, "sites": [["K", "4c", 0, 0.2599, 0.25], ["Li", "4c", 0, 0.5358, 0.25], ["Pa", "4a", 0, 0, 0], ["S", "4c", 0, 0.9429, 0.25], ["S", "8f", 0, 0.3759, 0.5571]], "relaxed_in": "r²SCAN", "starting_structure": "a calculated one from the Open Quantum Materials Database"}, "values": {"magnetic_order": "antiferromagnetic", "kind_of_order_is_decided_in_this_method": true, "net_moment_μB_per_formula_unit": 0.0, "site_moments_μB": {"Pa": [0.94, -0.94]}, "with_spin_orbit": {"sizes_of_spin_moments_μB": {"Pa": 0.86}}, "without_it_on_the_same_k_points": {"sizes_of_spin_moments_μB": {"Pa": 0.94}}, "list_of_orders": [{"order": "the ground state's order (spins opposed in all of the Pa–Pa pairs at 4.13 Å, all at 5.32 Å and half at 7.17 Å)", "energy_meV_per_magnetic_atom": -2.6}, {"order": "spins opposed in all of the Pa–Pa pairs at 4.13 Å, half at 5.32 Å and half at 7.17 Å", "energy_meV_per_magnetic_atom": -1.8}, {"order": "spins opposed in none of the Pa–Pa pairs at 4.13 Å, all at 5.32 Å and none at 7.17 Å", "energy_meV_per_magnetic_atom": -1.2}, {"order": "spins opposed in none of the Pa–Pa pairs at 4.13 Å, all at 5.32 Å and all at 7.17 Å", "energy_meV_per_magnetic_atom": -1.1}, {"order": "parallel spins", "energy_meV_per_magnetic_atom": 0}]}, "ground_state": {"method": "r²SCAN", "program": "dft", "energy_above_hull_meV_per_atom": 0}, "notes_on_the_results": {"notes": ["By their coarse meshes of k-points, the list's energies can be several meV off.", "Spins are opposed in all of the Pa–Pa pairs at 4.13 Å and in all at 5.32 Å. The spins form alternating (112) layers, 3.2 Å apart. The pairs that S bridges at over 140° are Pa–S–Pa at 5.32 Å (147°), all opposed.", "This is the lowest state found from ten collinear starts. The list's distances and energies, per Pa, are from rougher runs with fewer k-points, on the structure relaxed from parallel spins. With the full k-points, and relaxed only where that promised a gain, this state lies 2.6 meV per Pa below parallel spins. Relaxing this order promised next to no gain, so its structure is the one to which the parallel start relaxed. The list leaves out further states, from −0.9 up."]}}